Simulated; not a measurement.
{"formula": "RbKZn2BiAs", "space_group": "P3m1", "property": "relaxed structure and formation energy", "method": {"name": "r²SCAN+rVV10", "program": "dft"}, "notes": ["The hull is built from a list of measured and predicted phases of these elements, in the same method. Most of those were relaxed by a learned potential and then loosely by DFT, which in a few left the potential's cell as it was.", "Without spin–orbit coupling, which lowers free atoms of Tl, Pb, Bi and Po, the cohesive energy is too high.", "A label such as Zn1 counts that element's sites, in the structure's order.", "Our list of phases has no other structure of this formula, so none was compared."], "caution": "Some of these results are doubtful; see the notes after them.", "structure": {"cell": {"a": 4.455, "c": 10.608}, "sites": [["Rb", "1a", 0, 0, 0], ["K", "1a", 0, 0, 0.4764], ["Zn", "1b", "1/3", "2/3", 0.2484], ["Zn", "1c", "2/3", "1/3", 0.7201], ["Bi", "1b", "1/3", "2/3", 0.7334], ["As", "1c", "2/3", "1/3", 0.2468]], "relaxed_in": "r²SCAN+rVV10", "before_relaxation": {"source": "a calculated one from the Open Quantum Materials Database", "space_group": "P3m1", "cell": {"a": 4.534, "c": 10.833}, "sites": [["Rb", "1a", 0, 0, 0], ["K", "1a", 0, 0, 0.473], ["Zn", "1b", "1/3", "2/3", 0.244], ["Zn", "1c", "2/3", "1/3", 0.7295], ["Bi", "1b", "1/3", "2/3", 0.7283], ["As", "1c", "2/3", "1/3", 0.2421]]}}, "values": {"formation_energy_eV_per_atom": -0.419, "energy_above_hull_meV_per_atom": 58, "cohesive_energy_eV_per_atom": 2.21, "band_gap_eV": 0.0, "states_at_fermi_level_per_eV_per_atom": 0.05, "unenhanced_sommerfeld_coefficient_mJ_per_K2_per_mol_of_atoms": 0.11, "density_g_per_cm3": 4.91, "volume_Å3_per_atom": 30.39, "magnetic_order": "none", "formation_energy_with_spin_orbit_eV_per_atom": -0.411, "band_gap_with_spin_orbit_eV": 0.0, "states_at_fermi_level_with_spin_orbit_per_eV_per_atom": 0.02, "dimensions_of_bonding": 3, "is_polar": true, "nearest_neighbours_Å": {"Zn–As": 2.57, "Zn–Bi": 2.58, "K–Zn": 3.53, "Rb–As": 3.67}, "neighbours": {"Rb": "3 As at 3.67 Å, 3 Zn at 3.68 Å and 3 Bi at 3.82 Å", "K": "6 Zn (3 at 3.53 and 3 at 3.65 Å), 3 As at 3.54 Å and 3 Bi at 3.75 Å", "Zn1": "3 As at 2.57 Å and 3 K at 3.53 Å [ZnAs₃ trigonal plane]", "Zn2": "3 Bi at 2.58 Å and 3 K at 3.65 Å", "Bi": "3 Zn at 2.58 Å, 3 K at 3.75 Å and 3 Rb at 3.82 Å", "As": "3 Zn at 2.57 Å, 3 K at 3.54 Å and 3 Rb at 3.67 Å [AsZn₃K₃Rb₃ tricapped trigonal prism]"}, "lowest_mixture_of_other_formulas": [{"formula": "KZnAs", "space_group": "P6_3/mmc", "share_of_atoms": 0.5, "formation_energy_eV_per_atom": -0.592, "structure_is_from": "the Materials Project"}, {"formula": "RbZnBi", "space_group": "P6_3/mmc", "share_of_atoms": 0.5, "formation_energy_eV_per_atom": -0.362, "structure_is_from": "Alexandria"}], "energy_above_that_mixture_meV_per_atom": 58}, "notes_on_the_results": {"notes": ["DFT reaches this structure both by itself and after a learned potential has taken the relaxation's first steps. No distortion of lower symmetry was looked for, except any that an order of spins or orbitals brings, so the crystal may be unstable against one.", "The values with spin–orbit coupling rest on a further run, with no atom moved. All the others leave it out. The coupling's change in the states at the Fermi level is only rough, above all near a band's edge, since its tetrahedra aren't corrected for the bands' curvature. The states vary steeply with energy near the Fermi level, so their average can be far from the density at that level itself.", "The states at the Fermi level are averaged over about 0.1 eV. Its bands overlap so little that this average may be what gives it most of them, so they and the Sommerfeld coefficient are only rough.", "Through its 3 As, Zn1 shares corners with 6 Zn (Zn–As–Zn 120°). That count leaves out Rb, K and Bi.", "The formation energy is relative to bcc Rb, bcc K, hcp Zn, rhombohedral Bi and grey As.", "No lower state came from starting with parallel spins.", "It has no gap, as the valence and conduction bands overlap, by at least 0.04 eV.", "With spin–orbit coupling it has no gap, as the valence and conduction bands touch. Without it there is none, as they overlap by at least 0.04 eV.", "Its bands, in r²SCAN+rVV10, touch or overlap only slightly, and that functional can close a real gap."], "on_the_method": {"known_error": "On compounds with a large volume per atom in our tests, it missed measured formation enthalpies by 0.06 eV per atom and volumes by 1.7% on average. Its competing phases and elements may have used any of our builds. Put on one zero, their energies agreed within 0.13 meV per atom in nine of ten, but about one magnetic run in fifty ended in another state."}}, "run_times": {"relaxation_and_ground_state": ["The learned potential PET-MAD, first guess at the structure, which DFT may not use (6 atoms): 12 s on 4 vCPUs (Intel Xeon).", "r²SCAN+rVV10 single point, 6 runs (6 atoms): from 8 s (75 k-points, spin-polarised) to 16 s (605 k-points) on 4 vCPUs (Intel Xeon), summing to 69 s.", "r²SCAN+rVV10 relaxation (6 atoms, 243 k-points, 6 steps): 11 s on 16 vCPUs (Intel Xeon).", "r²SCAN+rVV10 relaxation (6 atoms, 72 k-points, 7 steps): 15 s on 4 vCPUs (Intel Xeon).", "r²SCAN+rVV10 single point with band energies, 2 runs (6 atoms, 243 k-points): 9 s (bands at 139 k-points) and 14 s (bands at 449 k-points) on 16 vCPUs.", "r²SCAN+rVV10 single point with band energies, 2 runs (6 atoms, 243 k-points): 15 s (bands at 11 k-points) and 16 s (bands at 15 k-points) on 4 vCPUs (Intel Xeon).", "r²SCAN+rVV10 single point with density of states (6 atoms, 144 k-points, 1,152-point k-mesh for the density of states): 11 s on 16 vCPUs (Intel Xeon).", "r²SCAN+rVV10+SOC single point with density of states (6 atoms, 144 k-points, 1,152-point k-mesh for the density of states): 21 s on 16 vCPUs (Intel Xeon).", "r²SCAN+rVV10+SOC single point with band energies, 2 runs (6 atoms, 144 k-points): 9 s (bands at 10 k-points) and 22 s (with a search for the band edges over many further k-points) on 16 vCPUs (Intel Xeon).", "Together these used 34 vCPU-minutes."]}}